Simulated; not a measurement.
{"formula": "BaSrTi2O6", "space_group": "I4mm", "property": "thermal expansion", "method": {"name": "harmonic phonons by finite displacements in r²SCAN", "program": "Our DFT code for the forces and phonopy 4.13 for the interpolation, with our own scripts for the force constants and sums", "known_error": "In our tests of r²SCAN, 11 of 136 crystals with a measured structure had an imaginary mode, and in 7 crystals whose lowest mode was at 20i to 73i cm⁻¹, VASP's lay within 9 cm⁻¹ of it."}, "notes": ["The remaining notes are on the crystal's structure and ground state.", "The gap in r²SCAN is typically 20 to 30% too narrow, by our tests."], "caution": "Some of these results are doubtful; see the notes after them.", "values": {"mean_linear_expansion_at_300_K_1e-6_per_K": null}, "structure": {"cell": {"a": 5.574, "c": 8.021}, "sites": [["Ba", "2a", 0, 0, 0], ["Sr", "2a", 0, 0, 0.4944], ["Ti", "4b", 0, 0.5, 0.2428], ["O", "4b", 0, 0.5, 0.0125], ["O", "8c", 0.2489, 0.2489, 0.2593]], "relaxed_in": "r²SCAN", "starting_structure": "an ordered model of a disordered alloy, made by putting other elements into a structure from the Materials Project or the Crystallography Open Database and relaxing it with the learned potential PET-OMat"}, "ground_state": {"method": "r²SCAN", "program": "our DFT code", "energy_above_hull_meV_per_atom": 10, "magnetic_order": "none"}, "notes_on_the_results": {"notes": ["No expansion was calculated, since the quasi-harmonic approximation needs every phonon to be real.", "There are imaginary modes at 2 of the 4 wavevectors that were calculated. The lowest calculated mode is 92i cm⁻¹ at Γ. It has 59% of its kinetic energy on O and 38% on Ti, and moves the atoms mostly perpendicular to c. O moves furthest. So the crystal would distort at 0 K, unless zero-point motion prevents it. Heat can make such a structure stable, which harmonic phonons can't show."]}, "run_times": {"this_property": ["Our DFT code, r²SCAN single point, 13 runs (10 atoms, 6×6×6 k-mesh): 12 to 28 s each on 4 vCPUs (AMD EPYC), summing to 4.9 min.", "Our DFT code, r²SCAN single point, 35 runs (20 atoms, 108 k-points): 11 to 22 s each on 16 vCPUs, summing to 9.0 min.", "Our DFT code, r²SCAN DFPT permittivity and Born charges with their ground state (10 atoms, 5×5×5 k-mesh, further k-points of its own for the field's response): 9 s on 16 vCPUs (AMD EPYC).", "phonopy, phonon spectrum and thermal properties from given force constants (10 atoms): 2 s on 4 vCPUs (AMD EPYC).", "phonopy, phonon density of states from given force constants (10 atoms): 3 s on 4 vCPUs (AMD EPYC).", "Together these used 2.8 vCPU-hours."]}}